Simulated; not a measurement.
{"what": "the N 1s, Ga 2p and O 1s XPS lines at a defect", "defect": "a vacancy of O", "passivant": "2 N in place of 2 O beside it", "place": "1.5 Å into the amorphous InGaZnO₄ from interface 1, amorphous InGaZnO₄ under amorphous Al₂O₃", "stack": "amorphous Al₂O₃ on amorphous InGaZnO₄", "series": ["XPS lines: the passivants of one O vacancy (at O117, a vacancy of O) in a stack of amorphous Al₂O₃ on amorphous InGaZnO₄, by the passivant"], "model": "The clean cell has 270 atoms and is 11.0 × 11.0 Å in the plane. It repeats 14 Å of amorphous InGaZnO₄ and 11 Å of amorphous Al₂O₃, with no vacuum. The periodic stack has 14 Å of amorphous InGaZnO₄ and 11 Å of amorphous Al₂O₃, with two abrupt interfaces and no hydrogen. Both glasses were melted and quenched together, with walls to keep their cations from mixing, on the learned potential NEP89, and then annealed on the learned potential PET-MAD, while a restraint kept the layers from polarising along the normal. This one was chosen from 8 that r²SCAN relaxed, by their energies, gaps, built-in fields and odd coordinations. r²SCAN aged it by keeping whichever of 630 local disturbances lowered it, and relaxed its atoms and its period at a fixed area. The disorder of so small a cell leaves a built-in field of about 0.4 V/nm in the amorphous InGaZnO₄, in r²SCAN. It is one model of many possible local structures.", "method": "XPS binding energies by ΔSCF in VASP 6.6.1, with plane waves to 420 eV and PAW potentials, in the screened hybrid HSE06, the meta-GGA r²SCAN and the GGA PBEsol, each self-consistent. A binding energy is the total energy with one core electron taken from one atom, less the ground state's, with the atoms held. The valence electrons relax about the hole. The hole is spherical and has no spin, and the other core electrons are frozen, so there are no multiplets, spin–orbit splittings, satellites or widths. The structures were relaxed beforehand in our DFT code's HSE06. The runs have the one k-point (¼, ¼, ¼). The electron leaves the cell, and the hole's periodic images are removed by this study's own solution of Komsa and Pasquarello's model, with the layers' calculated optical permittivities. That leaves a lone hole at its nearest interface, with the thick layer on each side going on for ever, and with any layer of under 8.5 Å between them as it is. No layer has free carriers. The defect has the lowest form that a search found near its site, from starts that were built by rule or proposed by learned potentials. It's named as it was built, and its bonds show what it became. Only a few of the added and near atoms have a hole. Most near ones were picked for a bond to an added atom or for the largest change of their potential in our DFT code, so they aren't typical. Each charge has the spin that a search for lower electronic states found in our DFT code, and keeps it with the hole. Of the charges that stayed at the defect, those given are up to three that HSE06 has lowest as the Fermi level crosses the upper half of the gap of amorphous InGaZnO₄, with the one at its top, and the neutral one of a bare O vacancy. None under −4 was tried, and those over +4 only for some impurities and added protons. The defect's own images are removed by that model too, with static permittivities, and its cell is lined up with the clean stack at the far atoms. The PAW files are Al_GW, Ga_d, In_d, N, O and Zn. VASP's warning from BRMIX comes once, as a charged cell's run starts from neutral atoms' densities, and is harmless there. Where mixing didn't settle, a run went on by direct minimisation, and any error from FEXCP is that first try's.", "known_errors": "Against measurements, this study's HSE06 values (r²SCAN's at metals) were off on average by 0.32 eV (28.4%) in 55 shifts of atoms at interfaces or defects (with the right sign in 50 of the 51 of 0.3 eV or more), 0.33 eV (12.1%) in 16 shifts between layers (with the right sign in 16 of the 16 of 0.3 eV or more) and 0.42 eV (42% of a typical shift of 1 eV) in 38 lines counted from another element's or from a metal's Fermi level. Our marks are 25% with nine right signs in ten for each of the first two groups, and 0.5 eV for the third. By those, the first misses. Without GeO₂'s values, whose miss led us to change Ge's PAW file, the first group was 0.29 eV (26.6%) off, and the first misses. 49 more measured values have no calculated one. A measured peak's assignment to a bonding is itself often inferred, and some were measured on another shell, as Ga's and Ge's 3d. Of the shifts in the first two groups, Ga's 6 were 0.39 eV (55%) off, too small; O's 12 were 0.50 eV (32.1%) off. As a test of the frozen core, HSE06's shifts between gas molecules were set against all-electron ΔSCF in PySCF: N 1s was, on average over 5 shifts, 0.07 eV (2%) off; Ga 2p was, on average over 2 shifts, 0.08 eV (5%) too large; O 1s was, on average over 15 shifts, 0.02 eV (1%) off. In r²SCAN, a cell of twice the area moved six shifts in three clean stacks by up to 0.04 eV (4% of a shift of 1 eV), and a 4 × 4 mesh of k-points by up to 0.01. A shift between two layers includes this model's interface dipole. Its error can only be judged from the band offsets, which have the functional's own error too. In our DFT code's HSE06 its barrier for holes from amorphous InGaZnO₄ into amorphous Al₂O₃, as a mean over its interfaces, is 1.21 eV (127%) under one laboratory's measurement, and has the opposite sign, so which side's band edge is the higher is probably wrong here. Over this study's defects the size checks average 0.02, 0.03 and 0.07 eV at charges 0, ±1 and ±2 (about 9, 3 and 6% of the initial-state changes), though far-reaching forms have none. At ±3 and ±4, where few have one, the correction for the defect's images averages 0.4 eV (25%). No higher charge has one, so those are the least sure. ", "notes": ["With the defect in charge +2, 4 bonds beyond the defect's own atoms have formed or broken, so the changes include a rearrangement of the stack.", "With the defect in charge 0, 7 bonds beyond the defect's own atoms have formed or broken, so the changes include a rearrangement of the stack."], "conventions": "A shift is positive where the binding energy is higher, and counts from a layer's mean line in the clean stack: Ga 2p and O 1s from that of the amorphous InGaZnO₄ and O 1s from that of the amorphous Al₂O₃. A mean line is that of the layer's regular inner atoms, with their mean initial state and the mean screening of up to three of them. A shift's initial-state part is that of the core's Kohn–Sham level in the ground state, and its final-state part is the rest, which comes from how the hole is screened. Where both layers have an element, each atom's shift counts from the layer in which it lies. No shift between the two layers is given, since this model's interface dipole is probably far from a real stack's. Each binding energy is calculated as a difference from the same line in a gas, and put on an absolute scale by the measured N 1s at 405.56 eV in NH₃ (as given in Huang, J. Chem. Theory Comput., 20, 7990, 2024) and O 1s at 539.9 eV in H₂O (as given in Huang, J. Chem. Theory Comput., 20, 7990, 2024). A shift uses no measured value. The valence edge of amorphous InGaZnO₄ is its bulk's, at the layer's middle in the clean stack, in each functional's own bands, and a crystal's includes spin–orbit coupling. Its distance from this cell's last filled level is our DFT code's, with r²SCAN's for PBEsol. A measurement from the Fermi level is higher by that level's height over the edge. An IAO charge is an atom's charge in our DFT code's intrinsic atomic orbitals, in HSE06, without the hole. Atoms keep their numbers in the clean stack. A depth counts from the plane that divides two layers, which an interface's own atoms can lie on either side of. Interface 1 is amorphous InGaZnO₄ under amorphous Al₂O₃. Interface 2 is amorphous InGaZnO₄ over amorphous Al₂O₃. Added atoms follow the last. A change is an atom's binding energy with the defect, less its own in the clean stack. Places in Å count from the defect's centre, with z across the layers. In the model of the images the defect is three Gaussian charges of either sign, at that centre and 4 Å above and below it, which add up to its own and are fitted to the far atoms' levels.", "mean_lines_of_the_clean_stack": [{"line": "Ga 2p", "layer": "amorphous InGaZnO₄", "inner_atoms": 11, "of_which_a_hole_counts_in_the_mean": 3, "shift_eV": "the zero", "Ga 2p binding energy from the valence edge of amorphous InGaZnO₄, less that of gaseous GaCl₃ from the vacuum, eV": {"HSE06": -11.14, "r²SCAN": -10.37, "PBEsol": -10.1}, "standard_deviation_of_their_initial_state_shifts_in_PBEsol_eV": 0.19, "slope_of_the_layer's_initial_state_shifts_along_z_in_PBEsol_eV_per_nm": -0.08, "part of the line that is screening by the other layers, in the continuum model, eV": 0.04}, {"line": "O 1s", "layer": "amorphous InGaZnO₄", "inner_atoms": 45, "of_which_a_hole_counts_in_the_mean": 3, "shift_eV": "the zero", "O 1s binding energy from the valence edge of amorphous InGaZnO₄, eV": {"HSE06": 527.74, "r²SCAN": 528.57, "PBEsol": 528.93}, "standard_deviation_of_their_initial_state_shifts_in_PBEsol_eV": 0.34, "slope_of_the_layer's_initial_state_shifts_along_z_in_PBEsol_eV_per_nm": -0.08, "part of the line that is screening by the other layers, in the continuum model, eV": 0.02}, {"line": "O 1s", "layer": "amorphous Al₂O₃", "inner_atoms": 40, "of_which_a_hole_counts_in_the_mean": 3, "shift_eV": "the zero", "standard_deviation_of_their_initial_state_shifts_in_PBEsol_eV": 0.42, "slope_of_the_layer's_initial_state_shifts_along_z_in_PBEsol_eV_per_nm": 0.22, "part of the line that is screening by the other layers, in the continuum model, eV": -0.05}], "the_same_atoms_in_the_clean_stack": [{"atom": "Ga8", "place": "1.1 Å into the amorphous InGaZnO₄ from interface 1", "bonds_angstrom": {"O204": 1.801, "O253": 1.831, "O83": 1.84, "O117": 1.851}, "iao_charge": 1.12, "Ga 2p shift, eV": {"HSE06": -0.78, "r²SCAN": -0.74, "PBEsol": -0.66}, "parts_of_PBEsol's_shift_eV": {"initial_state": -0.84, "final_state": 0.18}}, {"atom": "O61", "place": "2.1 Å into the amorphous Al₂O₃ from interface 1", "bonds_angstrom": {"Al168": 1.72, "Al172": 1.755, "Al184": 1.872}, "bond_angles_degrees": [102, 116, 131], "iao_charge": -0.91, "O 1s shift, eV": {"HSE06": -0.73, "r²SCAN": -0.74, "PBEsol": -0.69}, "parts_of_PBEsol's_shift_eV": {"initial_state": -0.89, "final_state": 0.2}}], "with_the_defect": [{"charge": "+2", "net_spin_moment_mu_B": 0, "Fermi levels at which our DFT code's HSE06 has it lowest of the charges that stayed at the defect, in eV over the valence edge of amorphous InGaZnO₄ where that layer comes nearest, in a gap of 2.62 eV": [1.07, 2.2], "place": "0.8 Å into the amorphous InGaZnO₄ from interface 1", "new_bonds_angstrom": {"Ga6–O258": 2.26, "Ga8–O61": 1.94, "Ga8–N272": 1.85, "Ga11–N271": 1.87, "In25–N271": 2.09, "In25–N272": 2.24, "In31–N271": 2.2, "O130–N272": 1.48, "Al149–N272": 1.89, "Al179–N271": 1.98}, "broken_bonds_angstrom": {"In40–O130": 3.17, "O61–Al184": 3.1, "O82–Al171": 2.52}, "atoms_with_a_hole": [{"atom": "N271", "which": "added", "place": "0.6 Å into the amorphous InGaZnO₄ from interface 1", "bonds_angstrom": {"Ga11": 1.869, "Al179": 1.979, "In25": 2.092, "In31": 2.204}, "iao_charge": -0.99, "N 1s binding energy from the valence edge of amorphous InGaZnO₄, eV": {"HSE06": 393.77, "r²SCAN": 394.5, "PBEsol": 395.06}}, {"atom": "N272", "which": "added", "place": "0.4 Å into the amorphous InGaZnO₄ from interface 1", "bonds_angstrom": {"O130": 1.483, "Ga8": 1.848, "Al149": 1.886, "In25": 2.239}, "iao_charge": -0.6, "N 1s binding energy from the valence edge of amorphous InGaZnO₄, eV": {"HSE06": 396.18, "r²SCAN": 396.89, "PBEsol": 397.32}}, {"atom": "Ga8", "which": "bonded to the added N", "place": "0.7 Å into the amorphous InGaZnO₄ from interface 1", "bonds_angstrom": {"O83": 1.8, "O253": 1.808, "N272": 1.848, "O61": 1.943}, "iao_charge": 1.11, "Ga 2p shift, eV": {"HSE06": 0.09, "r²SCAN": 0.08, "PBEsol": 0.12}, "parts_of_PBEsol's_shift_eV": {"initial_state": 0.2, "final_state": -0.08}, "change_eV": {"HSE06": 0.87, "r²SCAN": 0.81, "PBEsol": 0.78}, "parts_of_PBEsol's_change_eV": {"initial_state": 1.04, "final_state": -0.26}}, {"atom": "O61", "which": "3.9 Å from the defect's centre", "place": "1.2 Å into the amorphous Al₂O₃ from interface 1", "bonds_angstrom": {"Al172": 1.755, "Al168": 1.765, "Ga8": 1.943}, "bond_angles_degrees": [96, 109, 138], "iao_charge": -0.86, "O 1s shift, eV": {"HSE06": 0.54, "r²SCAN": 0.48, "PBEsol": 0.45}, "parts_of_PBEsol's_shift_eV": {"initial_state": 0.75, "final_state": -0.3}, "change_eV": {"HSE06": 1.27, "r²SCAN": 1.22, "PBEsol": 1.14}, "parts_of_PBEsol's_change_eV": {"initial_state": 1.64, "final_state": -0.5}}], "near_atoms_angstrom": {"N272": [1.33, 0.31, 0.37], "In25": [-0.38, -0.73, 1.37], "O130": [1.04, 1.17, -0.81], "N271": [-1.74, 0.38, 0.22], "In31": [-0.87, 1.1, -1.67], "Al149": [1.19, 2.14, 0.78], "O134": [-0.34, 2.2, 1.65], "Ga8": [2.89, -0.66, 0.1], "O225": [-0.19, -2.86, 1.07], "Al179": [-1.96, 2.29, 0.69], "O229": [0.88, 0.14, 3.13], "O70": [-1.61, -0.41, -2.86], "O112": [-1.49, 2.91, -0.91], "O83": [2.59, -2.42, 0.33], "Ga11": [-3.6, 0.16, 0.28], "O82": [2.15, 2.35, 2.32], "O61": [3.33, -0.74, 1.99], "Al172": [2.73, 0.71, 2.79], "O102": [0.06, -3.41, -2.12], "O253": [3.72, -0.43, -1.49], "O216": [-3.8, 1.98, 0.62]}, "PBEsol's initial-state changes of the near atoms' lines, with no hole, eV": {"In25 3d": 0.37, "O130 1s": 2.58, "In31 3d": 0.52, "Al149 2p": 0.88, "O134 1s": 0.44, "Ga8 2p": 1.04, "O225 1s": 0.66, "Al179 2p": 0.16, "O229 1s": 0.77, "O70 1s": 0.33, "O112 1s": 0.42, "O83 1s": 0.47, "Ga11 2p": 0.09, "O82 1s": 0.93, "O61 1s": 1.64, "Al172 2p": 1.36, "O102 1s": 0.26, "O253 1s": 0.69, "O216 1s": 0.23}}, {"charge": "0", "net_spin_moment_mu_B": 0, "Fermi levels at which our DFT code's HSE06 has it lowest of the charges that stayed at the defect, in eV over the valence edge of amorphous InGaZnO₄ where that layer comes nearest, in a gap of 2.62 eV": [2.21, 2.62], "place": "0.6 Å into the amorphous InGaZnO₄ from interface 1", "new_bonds_angstrom": {"Ga8–N272": 1.78, "Ga11–N271": 1.93, "Ga14–O115": 1.94, "In25–N271": 2.14, "In25–N272": 2.34, "In31–N271": 2.29, "Zn59–O138": 2.23, "O82–Al176": 2.14, "O134–Al182": 1.83, "Al149–N272": 1.83, "Al172–N272": 1.95, "Al179–N271": 1.95}, "broken_bonds_angstrom": {"Ga14–O138": 3.02, "O82–Al149": 2.76, "O115–Al182": 2.79}, "atoms_with_a_hole": [{"atom": "N271", "which": "added", "place": "0.6 Å into the amorphous InGaZnO₄ from interface 1", "bonds_angstrom": {"Ga11": 1.927, "Al179": 1.952, "In25": 2.137, "In31": 2.289}, "iao_charge": -0.98, "N 1s binding energy from the valence edge of amorphous InGaZnO₄, eV": {"HSE06": 393.73, "r²SCAN": 394.46, "PBEsol": 395.0}}, {"atom": "N272", "which": "added", "place": "0.2 Å into the amorphous Al₂O₃ from interface 1", "bonds_angstrom": {"Ga8": 1.783, "Al149": 1.827, "Al172": 1.954, "In25": 2.337}, "iao_charge": -1.0, "N 1s binding energy on a scale that puts the mean O 1s line of the amorphous Al₂O₃ at 531 eV, eV": {"HSE06": 396.59, "r²SCAN": 396.43, "PBEsol": 396.6}}, {"atom": "Ga8", "which": "bonded to the added N", "place": "0.8 Å into the amorphous InGaZnO₄ from interface 1", "bonds_angstrom": {"N272": 1.783, "O253": 1.785, "O83": 1.793}, "bond_angles_degrees": [106, 109, 143], "iao_charge": 1.1, "Ga 2p shift, eV": {"HSE06": 0.15, "r²SCAN": 0.13, "PBEsol": 0.18}, "parts_of_PBEsol's_shift_eV": {"initial_state": 0.35, "final_state": -0.17}, "change_eV": {"HSE06": 0.93, "r²SCAN": 0.87, "PBEsol": 0.84}, "parts_of_PBEsol's_change_eV": {"initial_state": 1.19, "final_state": -0.35}}, {"atom": "O61", "which": "4.3 Å from the defect's centre", "place": "2.1 Å into the amorphous Al₂O₃ from interface 1", "bonds_angstrom": {"Al168": 1.728, "Al172": 1.762, "Al184": 1.9}, "bond_angles_degrees": [100, 112, 137], "iao_charge": -0.91, "O 1s shift, eV": {"HSE06": -0.67, "r²SCAN": -0.68, "PBEsol": -0.64}, "parts_of_PBEsol's_shift_eV": {"initial_state": -0.73, "final_state": 0.09}, "change_eV": {"HSE06": 0.06, "r²SCAN": 0.06, "PBEsol": 0.05}, "parts_of_PBEsol's_change_eV": {"initial_state": 0.16, "final_state": -0.11}}], "near_atoms_angstrom": {"In25": [-0.44, -0.7, 1.28], "N272": [1.56, 0.42, 0.8], "N271": [-1.77, 0.38, 0.01], "Al149": [0.99, 2.06, 0.23], "O130": [0.88, 1.81, -1.51], "In31": [-0.99, 1.18, -1.99], "Ga8": [2.65, -0.51, -0.26], "O134": [-0.4, 2.41, 1.34], "O225": [-0.28, -2.85, 0.88], "O229": [0.59, 0.0, 3.1], "Al179": [-2.26, 2.24, 0.34], "O83": [2.75, -2.2, 0.33], "Al172": [2.39, 0.6, 2.56], "O70": [-1.79, -0.4, -3.11], "Ga11": [-3.66, -0.01, 0.04], "O112": [-1.85, 2.92, -1.23], "O82": [1.79, 2.35, 2.85], "O102": [-0.08, -3.46, -2.32], "O61": [3.28, -0.91, 2.69], "O216": [-4.03, 1.79, 0.32], "O240": [4.12, 1.45, 2.17]}, "PBEsol's initial-state changes of the near atoms' lines, with no hole, eV": {"In25 3d": 0.11, "Al149 2p": 0.18, "O130 1s": 0.31, "In31 3d": 0.14, "Ga8 2p": 1.19, "O134 1s": 0.76, "O225 1s": 0.39, "O229 1s": 0.01, "Al179 2p": 0.04, "O83 1s": 0.49, "Al172 2p": 0.23, "O70 1s": 0.04, "Ga11 2p": -0.11, "O112 1s": -0.01, "O82 1s": 0.02, "O102 1s": 0.1, "O61 1s": 0.16, "O216 1s": -0.17, "O240 1s": 0.37}}], "agreement_of_the_functionals_on_the_changes": {"margin": 0.1, "all methods": {"on_each_atom's_sign": {"agree": 3, "disagree": 0, "too_close_to_tell": 1}, "on_each_pair's_order": {"agree": 5, "disagree": 0, "too_close_to_tell": 1}}, "r²SCAN against HSE06": {"on_each_atom's_sign": {"agree": 3, "disagree": 0, "too_close_to_tell": 1}, "on_each_pair's_order": {"agree": 5, "disagree": 0, "too_close_to_tell": 1}, "mean_difference": -0.0425, "mean_absolute_difference_as_percent_of_the_mean_size": 5.4, "mean_absolute_difference_in_changes_between_atoms_as_percent_of_their_mean_size": 5.1}, "PBEsol against HSE06": {"on_each_atom's_sign": {"agree": 3, "disagree": 0, "too_close_to_tell": 1}, "on_each_pair's_order": {"agree": 5, "disagree": 0, "too_close_to_tell": 1}, "mean_difference": -0.08, "mean_absolute_difference_as_percent_of_the_mean_size": 10.2, "mean_absolute_difference_in_changes_between_atoms_as_percent_of_their_mean_size": 9.8}}, "median minutes for one hole on 32 CPUs, with each functional starting from the last one's orbitals": {"PBEsol": 7.0, "r²SCAN": 5.7, "HSE06": 57.6}, "run_times": ["single points of the ground state in VASP, in PBEsol, then r²SCAN, then HSE06, 3 runs (269 to 270 atoms): 4,473 to 6,063 s each on 32 vCPUs (AMD EPYC, Intel Xeon).", "single points with a core hole in VASP, in PBEsol, then r²SCAN, then HSE06, 19 runs (269 to 270 atoms): 3,193 to 5,852 s each on 32 vCPUs (AMD EPYC, Intel Xeon)."]}